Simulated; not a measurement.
{"formula": "NaAgMoO4", "space_group": "Pnma", "property": "electronic permittivity and Born charges", "method": {"name": "HSE06 perturbation theory, with the ions held, on the structure from r²SCAN", "program": "dft", "known_error": "In our tests of HSE06 on 19 crystals without moments, the electronic permittivity was typically 2% from the measured one, and at worst 35% too low."}, "notes": ["The indices and the reflectance, at normal incidence, hold well below the gap and above the vibrations, and the polarisability is by Clausius and Mossotti's relation. A single permittivity is a mean over directions, and the single index and the reflectance follow from the mean electronic permittivity. The principal indices are listed lowest first, and the birefringence is their spread.", "Tensors have x along a and y in the plane of a and b, and a Born tensor is that of the atom at its site's listed position, with a row for each direction of the field. An element's sites are numbered in the structure's order.", "The structure's stability wasn't tested in HSE06.", "The remaining notes are on the crystal's structure and ground state.", "r²SCAN puts Cu's and Ag's filled d levels too high, so such a compound's gap is typically 0.8 to 1.5 eV too narrow, and can close."], "structure": {"cell": {"a": 10.315, "b": 7.08, "c": 5.582}, "sites": [["Na", "4a", 0, 0, 0], ["Ag", "4c", 0.1355, 0.25, 0.4987], ["Mo", "4c", 0.3165, 0.25, 0.0143], ["O", "4c", 0.1458, 0.25, 0.0706], ["O", "4c", 0.3561, 0.25, 0.7057], ["O", "8d", 0.1163, 0.5471, 0.6515]], "relaxed_in": "r²SCAN", "starting_structure": "a calculated one from the Open Quantum Materials Database"}, "values": {"electronic_permittivity": 3.36, "refractive_index": 1.83, "principal_refractive_indices": [1.783, 1.804, 1.909], "birefringence": 0.125, "reflectance_below_the_gap": 0.086, "electronic_polarisability_Å3_per_formula_unit": 10.7, "electronic_permittivity_tensor": [[3.18, 0, 0], [0, 3.64, 0], [0, 0, 3.25]], "born_charges_e": [{"site": "Na", "mean": 1.27, "tensor": [[1.39, 0.22, -0.01], [-0.1, 1.08, 0.18], [0.07, -0.22, 1.33]]}, {"site": "Ag", "mean": 1.27, "tensor": [[0.98, 0, 0.03], [0, 1.57, 0], [0.3, 0, 1.27]]}, {"site": "Mo", "mean": 4.05, "tensor": [[3.86, 0, -0.01], [0, 4.44, 0], [-0.43, 0, 3.85]]}, {"site": "O1", "mean": -1.61, "tensor": [[-2.64, 0, 0.48], [0, -0.81, 0], [0.62, 0, -1.37]]}, {"site": "O2", "mean": -1.6, "tensor": [[-1.12, 0, 0.17], [0, -0.78, 0], [0.25, 0, -2.89]]}, {"site": "O3", "mean": -1.69, "tensor": [[-1.23, -0.49, 0.25], [-0.78, -2.75, 0.79], [0.22, 0.55, -1.1]]}]}, "ground_state": {"method": "r²SCAN", "program": "dft", "energy_above_hull_meV_per_atom": 3, "magnetic_order": "none"}, "run_times": {"this_property": ["HSE06 single point (28 atoms, 12 k-points): 38 s on 16 vCPUs (Intel Xeon).", "HSE06 DFPT permittivity and Born charges with their ground state (28 atoms, 12 k-points, further k-points of its own for the field's response): 2.3 min on 16 vCPUs (AMD EPYC).", "Together these used 46 vCPU-minutes."]}}